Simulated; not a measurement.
{"formula": "K3VCl7", "space_group": "Cm", "property": "refractive index and optical absorption", "method": {"name": "r²SCAN+U+rVV10 by independent particles, moved to HSE06's gap, without excitons, local fields, phonons or spin–orbit coupling", "program": "dft", "known_error": "We have no test on magnets, and in our tests on 54 other crystals with direct gaps over 1.2 eV, it missed the refractive index measured below the gap by 3% on average."}, "notes": ["In a magnet one shift for all transitions is crude, and those within an ion's own shell, which colour many such crystals, are missing.", "HSE06 can hold up moments and open a false gap in a compound that is really a metal, as many with one d electron or a mixed valence are.", "The onsets share the error of HSE06's gap. In our tests on 44 magnetic insulators of 3d metals, HSE06 missed the measured gap, mostly an edge of absorption, by 0.7 eV on average, and was usually too wide.", "Coordinates of k are in the reciprocal axes of the conventional cell.", "The remaining notes are on the crystal's structure and ground state.", "In our tests on five chlorides and bromides, the gap in r²SCAN with a U was up to 1.5 eV too narrow.", "r²SCAN+U+rVV10 can choose the wrong magnetic order, or give one to a crystal that really has none.", "A U can give moments to a compound with one d electron that really has none, as it does the metal SrVO₃, and VO₂, whose ions really pair."], "caution": "The crystal's structure or ground state is in some doubt; see the notes after the results.", "values": {"refractive_index_at_long_wavelengths": 1.85, "electronic_permittivity": 3.44, "refractive_index_at_589_nm": 2.13, "refractive_index_at_589_nm_by_polarisation": {"at 20° from c": 1.99, "along b": 2.09, "at 37° from a": 2.3}, "birefringence_at_long_wavelengths": 0.091, "birefringence_at_589_nm": 0.307, "abbe_number": null, "onset_of_direct_absorption_at_1_per_μm_eV": 2.23, "onset_above_band_gap_eV": 0.07, "onset_of_direct_absorption_at_10_per_μm_eV": 2.38, "direct_absorption_at_589_nm_per_μm": 0, "efficiency_of_an_ideal_solar_cell_0.5_μm_thick_by_direct_absorption_percent": 17.3}, "structure": {"cell": {"a": 8.63, "b": 9.288, "c": 8.051, "beta": 107.75}, "sites": [["K", "2a", 0, 0, 0], ["K", "4b", 0.069, 0.2719, 0.551], ["V", "2a", 0.4853, 0, 0.0631], ["Cl", "2a", 0.3542, 0, 0.2871], ["Cl", "2a", 0.6128, 0, 0.8475], ["Cl", "2a", 0.8838, 0, 0.6013], ["Cl", "4b", 0.1545, 0.322, 0.2082], ["Cl", "4b", 0.3067, 0.1733, 0.9062]], "relaxed_in": "r²SCAN+U+rVV10 (U = 1 eV on V)", "starting_structure": "a calculated one from the Alexandria database"}, "ground_state": {"method": "r²SCAN+U+rVV10", "program": "dft", "energy_above_hull_meV_per_atom": 77, "magnetic_order": "ferromagnetic", "kind_of_order_is_decided_in_this_method": false}, "notes_on_the_results": {"notes": ["Every transition is moved up by 1.03 eV, which makes the least direct gap 2.23 eV, as in HSE06. The band gap in HSE06 is 2.16 eV, and without phonons nothing is absorbed between the two.", "The transition across r²SCAN+U+rVV10's least direct gap, at the zone-boundary point k = (0.5, 0.5, −0.5), is weak: its Kane energy 2|p|²/m is 0.02 eV, as a mean over polarisations. No transition at that point up to 3.0 eV higher has a mean Kane energy of 1 eV.", "Up to 9 eV, the mean ε₂, smoothed by 0.1 eV, has 5 peaks, of which the lowest in energy and the most prominent are 2.2 at 2.5 eV, 1.9 at 3.5 eV, 2.4 at 4.7 eV and 2.3 at 7.2 eV.", "The mean index doesn't rise from 656 nm to 486, where it is 2.01 and 1.86, so it has no Abbe number.", "Sunlight (AM1.5G) offers 11.4 mA/cm² above the band gap of 2.16 eV, of which a film 500 nm thick on a mirror, with no reflection at its front, absorbs 10.1 by direct transitions. With only the radiative loss of a perfect absorber with that gap, a film's efficiency would be 17.3%.", "The remaining notes are on the crystal's structure and ground state.", "The crystal's relaxation moved far from the starting structure.", "The magnetic order is undecided, since the lowest states are too close to rank with confidence."]}, "run_times": {"this_property": ["HSE06 single point with band energies (11 atoms, 30 k-points, bands at 5 k-points, spin-polarised): 83 s on 16 vCPUs (Intel Xeon).", "r²SCAN+U+rVV10 single point with independent-particle optics (11 atoms, 128 k-points, 64-point k-mesh for the optics, 105 bands, k·p interpolation between the k-points, spin-polarised): 49 s on 16 vCPUs (Intel Xeon).", "r²SCAN+U+rVV10 single point with independent-particle optics (11 atoms, 128 k-points, 1 k-point for the optics, 23 empty bands, spin-polarised): 38 s on 16 vCPUs (AMD EPYC).", "Together these used 45 vCPU-minutes."]}}